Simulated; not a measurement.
{"formula": "Sc4Rh3Al16", "space_group": "P4/mmm", "property": "orbital make-up of the electronic states", "method": {"name": "r²SCAN, with Löwdin's projections of the states", "program": "our DFT code", "known_error": "In our tests on 61 crystals, our DFT code and VASP agreed within 0.05 eV on a centre and 1 point on a share nine times in ten, but another choice of orbitals often changes a share by 10 to 60% of itself, and typically moves a centre by 0.1 eV, or by 0.3 for an early metal's d and 0.7 for a metal's p."}, "notes": ["Our DFT code projects the states on free atoms' orbitals, made orthogonal by Löwdin's method, and our own script averages over energy, so counts and shares are approximate.", "A shell's centre is the mean energy of the middle 80% of its filled states, over all its element's atoms, and its marks are the means around their 10% and 90% points. Its count includes its share of the bonds, so a formally empty shell has one too.", "Energies are from the Fermi level, and states are counted down to −12 eV, or −17 for Sc 3d and Al 3p. A shell may have gaps between its marks, so its centre is a mean and needn't be a level. Weight in a distant band can pull a mark far out, and the centre too.", "Densities of states are of both spins, and are converged to about 5%, except beside narrow peaks and in dips. Those at the Fermi level are averaged over about 0.1 eV, so beside a steep edge they take in its tail.", "The rest of the states lies in shells that aren't named, such as most elements' outer s, or in no orbital, as between the atoms. Most metals' empty p shells aren't projected on, so their neighbours' counts and shares take in part of that weight.", "The d shell of Sc is wide enough to take in part of the neighbours' states, so its weight in the filled states and at the Fermi level can be too high."], "structure": {"cell": {"a": 5.984, "c": 10.941}, "sites": [["Sc", "4i", 0, 0.5, 0.1893], ["Rh", "1a", 0, 0, 0], ["Rh", "2e", 0, 0.5, 0.5], ["Al", "2g", 0, 0, 0.2181], ["Al", "2h", 0.5, 0.5, 0.1943], ["Al", "4j", 0.2816, 0.2816, 0], ["Al", "8r", 0.2505, 0.2505, 0.3767]], "relaxed_in": "r²SCAN", "starting_structure": "a calculated one from the Alexandria database"}, "values": {"filled_shells": {"Sc 3d": {"electrons_per_atom": 2.1, "centre_eV": -2.01, "lower_mark_eV": -5.2, "upper_mark_eV": -0.4}, "Rh 4d": {"electrons_per_atom": 8.6, "centre_eV": -3.45, "lower_mark_eV": -5.0, "upper_mark_eV": -1.6}, "Al 3p": {"electrons_per_atom": 2.2, "centre_eV": -3.48, "lower_mark_eV": -7.3, "upper_mark_eV": -0.8}}, "states_at_the_fermi_level_per_eV_per_atom": 0.27, "mean_states_per_eV_per_atom_in_ranges_from_the_fermi_level": {"−1.5 to 0 eV": 0.41, "−0.3 to 0 eV": 0.31, "0 to 0.3 eV": 0.23, "0 to 1.5 eV": 0.35}, "shares_at_the_fermi_level_percent": {"Al 3p": 48, "Sc 3d": 31, "Rh 4d": 12, "the rest": 10}, "states_at_the_fermi_level_per_eV_per_atom_of_its_element": {"Sc 3d": 0.47, "Rh 4d": 0.24, "Al 3p": 0.18}}, "ground_state": {"method": "r²SCAN", "program": "our DFT code", "energy_above_hull_meV_per_atom": 40, "magnetic_order": "none"}, "notes_on_the_results": {"notes": ["Within 1.5 eV of the Fermi level the density of states, per eV and atom and averaged over about 0.1 eV, is highest (0.65) at the upper end of that range. Within 1.5 eV of the Fermi level it is lowest (0.19) at +0.50 eV."]}, "run_times": {"this_property": ["Our DFT code, r²SCAN single point with density of states (23 atoms, 144 k-points, 726-point k-mesh for the density of states): 28 s on 16 vCPUs (AMD EPYC)."]}}